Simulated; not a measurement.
{"formula": "YGaS3", "space_group": "Ama2", "property": "point defect", "of": {"defect": "Si on Ga's site"}, "method": {"name": "DD-RSH-CAM supercell at one k-point, with the atoms held where r²SCAN+rVV10 left them after a search in PBEsol, and corrected for its size", "program": "VASP 6.6.1, with our DFT code for the band gap and the permittivities, and pydefect 0.10.1 for the correction", "known_error": "Seventeen donors' levels were 0.19 eV from measured ones on average, but the six deeper than 0.1 eV were 0.4 off and the worst 1.7."}, "notes": ["Charges from +1 to −1 were calculated, in a supercell of 50 atoms whose images lie 10.0 Å apart. There, at one mean-value k-point, away from Γ, VASP relaxed eleven defect structures with PBEsol, and then, with r²SCAN+rVV10, the best at each charge that the defect held. A relaxation stops, often at its first step in the second functional, once it is predicted to gain under 4 meV more in the first or 8 meV in the second, and that gain is counted. One that runs out of steps may have up to 50 meV left. The size correction (after Kumagai and Oba) uses a static permittivity of 5.8 to 11.4 by axis.", "VASP then ran DD-RSH-CAM on four of the defect's structures and on the perfect cell, with the atoms held. Those are the states that were stable in r²SCAN or might become so, and the hybrid hasn't tested any other charge. The valence-band top is the perfect cell's highest level, moved by r²SCAN's step from its k-point to the true top, and the gap of 3.6 eV is DD-RSH-CAM's by our DFT code. DD-RSH-CAM's share of exact exchange falls from 100% at short range to 20% at long range, which is the inverse of the crystal's electronic permittivity, and is half way between at 0.4 Å.", "The remaining notes are on the crystal's structure and ground state.", "The gap in r²SCAN+rVV10 is typically 20 to 30% too narrow, by our tests."], "caution": "Some of these results are doubtful; see the notes after them.", "values": {"stable_charges": null, "transition_levels": null}, "structure": {"cell": {"a": 3.861, "b": 20.722, "c": 6.328}, "sites": [["Y", "4b", 0.25, 0.1698, 0], ["Ga", "4b", 0.25, 0.3834, 0.0646], ["S", "4b", 0.25, 0.0713, 0.7063], ["S", "4b", 0.25, 0.2822, 0.2301], ["S", "4b", 0.25, 0.39, 0.7133]], "relaxed_in": "r²SCAN+rVV10", "starting_structure": "a calculated one from the Alexandria database"}, "ground_state": {"method": "r²SCAN+rVV10", "program": "our DFT code", "energy_above_hull_meV_per_atom": 63, "magnetic_order": "none"}, "notes_on_the_results": {"notes": ["Its levels in DD-RSH-CAM aren't settled, since at a charge of 0 a carrier has a wide orbital, which in so small a cell gains up to 0.3 eV too much by exchange with itself.", "Counting from the valence-band top, the study from r²SCAN+rVV10's energies, in HSE06's gap of 2.8 eV, has (+1/0) at 2.39 eV. That puts (+1/0) 0.45 eV below HSE06's conduction-band bottom. That study's energy at a charge of 0 isn't plain r²SCAN's, whose self-interaction tends to spread a carrier. The trapped electron's energy is taken from its orbital, as calculated in the same structure without that carrier. Not all of that study's levels are settled.", "These further numbers aren't settled. By DD-RSH-CAM's own states, at +1, 0 and −1, (+1/0) lies 0.48 eV below the conduction-band bottom, and (0/−1) lies 0.14 eV below the conduction-band bottom. The energy of so spread an electron depends on the cell. At its one k-point, the perfect crystal's lowest empty level lies 0.30 eV above the conduction-band bottom, and the electron gains up to 0.33 eV by exchange with itself."]}, "run_times": {"this_property": ["Our DFT code, r²SCAN DFPT permittivity and Born charges with their ground state (10 atoms, 60 k-points, further k-points of its own for the field's response): 20 s on 16 vCPUs (AMD EPYC).", "Our DFT code, RPA@r²SCAN dielectric matrix at one q-point with its ground state (10 atoms, 6 k-points, 1,056 empty bands, 150 eV screening cutoff): 61 s on 16 vCPUs (Intel Xeon).", "Our DFT code, DD-RSH-CAM single point (10 atoms, 36 k-points): 45 s on 16 vCPUs (Intel Xeon).", "Our DFT code, DD-RSH-CAM's screened stand-in single point with band energies (10 atoms, 36 k-points, bands at 1 k-point): 53 s on 16 vCPUs (Intel Xeon).", "Our DFT code, r²SCAN single point, 2 runs (10 atoms): 8 s (36 k-points) and 15 s (144 k-points) on 4 vCPUs (AMD EPYC).", "Our DFT code, r²SCAN single point with band energies, 2 runs (10 atoms, 36 k-points): 12 s (bands at 9 k-points) and 25 s (bands at 61 k-points) on 4 vCPUs (AMD EPYC).", "Our DFT code, HSE06 single point with band energies (10 atoms, 36 k-points, bands at 1 k-point): 29 s on 16 vCPUs (AMD EPYC).", "Our DFT code, r²SCAN single point with band energies (10 atoms, 72 k-points, bands at 4 k-points): 17 s on 4 vCPUs (Intel Xeon).", "Our DFT code, r²SCAN DFPT Γ-point phonons, permittivity and Born charges with their ground state (10 atoms, 60 k-points, further k-points of its own for the field's response): 22 s on 16 vCPUs (AMD EPYC).", "pydefect, finite-size charge corrections, 19 runs: 1 to 3 s each on 4 vCPUs, summing to 42 s.", "Its runs, timed or not, include those on the perfect crystal, and the semilocal search for the defect's structures."]}}